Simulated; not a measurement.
{"formula": "Ag(O2)F", "space_group": "P2_1", "property": "refractive index and optical absorption", "method": {"name": "r²SCAN+rVV10 by independent particles, moved to HSE06's gap, without excitons, local fields, phonons or spin–orbit coupling", "program": "dft", "known_error": "We have no test on magnets, and in our tests on 54 other crystals with direct gaps over 1.2 eV, it missed the refractive index measured below the gap by 3% on average."}, "notes": ["The onsets share the error of HSE06's gap. We have no test on such magnets, and in our tests on 44 magnetic insulators of 3d metals HSE06 missed the measured gap by 0.7 eV on average.", "The remaining notes are on the crystal's structure and ground state.", "Where the moments lie on non-metals, the gap in r²SCAN+rVV10 can be far narrower than a hybrid functional's.", "r²SCAN+rVV10 can choose the wrong magnetic order, or give one to a crystal that really has none."], "caution": "Some of these results are doubtful; see the notes after them.", "values": {"refractive_index_at_long_wavelengths": 2.4, "electronic_permittivity": 5.76, "refractive_index_at_589_nm": 3.3, "refractive_index_at_589_nm_by_polarisation": {"at 41° from a": 2.56, "along b": 3.11, "at 30° from c": 4.06}, "birefringence_at_long_wavelengths": 0.737, "birefringence_at_589_nm": 1.496, "abbe_number": null, "onset_of_direct_absorption_at_1_per_μm_eV": 1.87, "onset_above_band_gap_eV": 0.02, "onset_of_direct_absorption_at_10_per_μm_eV": 2.25, "direct_absorption_at_589_nm_per_μm": 4.0, "efficiency_of_an_ideal_solar_cell_0.5_μm_thick_by_direct_absorption_percent": 24.8}, "structure": {"cell": {"a": 4.028, "b": 5.222, "c": 5.195, "beta": 100.71}, "sites": [["Ag", "2a", 0.2474, 0, 0.3187], ["O", "2a", 0.2262, 0.2333, 0.954], ["O", "2a", 0.4451, 0.1759, 0.8228], ["F", "2a", 0.2158, 0.6883, 0.6033]], "relaxed_in": "r²SCAN+rVV10", "starting_structure": "a calculated one from the Alexandria database"}, "ground_state": {"method": "r²SCAN+rVV10", "program": "dft", "energy_above_hull_meV_per_atom": 78, "magnetic_order": "antiferromagnetic", "kind_of_order_is_decided_in_this_method": false}, "notes_on_the_results": {"notes": ["Every transition is moved up by 1.19 eV, which makes the least direct gap 1.86 eV, as in HSE06. That is also its band gap, to within 0.02 eV.", "The transition across r²SCAN+rVV10's least direct gap is weak: its Kane energy 2|p|²/m is 0.04 eV, as a mean over polarisations. No transition at that point up to 3.0 eV higher has a mean Kane energy of 1 eV.", "Some polarisation reaches 1 per μm at 1.86 eV, and at 2.04 eV all of them do, a spread of 0.18 eV. The first polarisation lies along b and the last at 25° from c, 90° apart.", "Up to 9 eV, the mean ε₂, smoothed by 0.1 eV, has peaks of 10 at 2.8 eV, 0.80 at 6.8 eV and 2.1 at 8.8 eV.", "Light of 589 nm lies above the direct gap, so the index there is the real part of a complex one, which we haven't tested and which can change fast with the wavelength. The mean index doesn't rise from 656 nm to 486, where it is 3.07 and 2.98, so it has no Abbe number.", "Sunlight (AM1.5G) offers 18.2 mA/cm² above the band gap of 1.85 eV, of which a film 500 nm thick on a mirror, with no reflection at its front, absorbs 17.3. With only the radiative loss of a perfect absorber with that gap, a film's efficiency would be 24.8%. That is as uncertain as the absorption near the edge.", "The shift exceeds the gap that it corrects, so the strength of the absorption near the edge is uncertain. Where that absorption is strong, the index is uncertain too, even at long wavelengths. In a magnet one shift for all transitions is crude, and those within an ion's own shell, which colour many such crystals, are missing. Local fields, which are strong in a molecule or a molecular ion, would lower the index most along its bonds, and can halve the birefringence.", "The remaining notes are on the crystal's structure and ground state.", "The crystal's relaxation began in space group C222_1 with 8 atoms in the primitive cell, and didn't keep that symmetry.", "Another structure of this formula, one from OQMD in space group P2_1 too but with its atoms arranged differently, lies 10 meV per atom below the crystal.", "The magnetic order is undecided, since a start with parallel spins from this structure ends lower.", "Relaxed from the crystal's structure, a start with parallel spins ends as low or lower, so the magnetic order is in doubt."]}, "run_times": {"this_property": ["HSE06 single point with band energies (16 atoms, 32 k-points, bands at 5 k-points, spin-polarised): 47 s on 16 vCPUs (AMD EPYC).", "r²SCAN+rVV10 single point with independent-particle optics (16 atoms, 192 k-points, 96-point k-mesh for the optics, 123 bands, k·p interpolation between the k-points, spin-polarised): 49 s on 16 vCPUs (AMD EPYC).", "r²SCAN+rVV10 single point with independent-particle optics (16 atoms, 192 k-points, 1 k-point for the optics, 21 empty bands, spin-polarised): 51 s on 16 vCPUs (AMD EPYC).", "Together these used 39 vCPU-minutes."]}}